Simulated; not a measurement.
{"formula": "ZrO2", "space_group": "P4_2/nmc", "property": "point defect", "of": {"defect": "Pd on Zr's site"}, "method": {"name": "HSE06 supercell at one k-point, with the atoms relaxed from where r²SCAN left them after a search in PBEsol, and corrected for its size, with r²SCAN's changes of energy in a larger supercell of 144 atoms", "program": "VASP 6.6.1, with our DFT code for the band gap and the permittivities, and pydefect 0.10.1 for the correction", "known_error": "Twelve levels of V to Ni in five semiconductors, none an oxide or halide, lay 0.2 eV too near the valence band on average and up to 0.75; those tests had no larger supercell, no relaxation in the hybrid and no 4d or 5d guest. This method failed a later check on impurities of many sorts, though it would have passed without the cases in Ge. It missed 11 of 52 measured levels, and we allowed at most a fifth. With each missed one put at a band edge, it was off by 17% of the gap on average, and a guess of mid-gap by 24%. That leaves out 54 more, which it hadn't settled or hadn't been run for. Of the 33 in hosts other than Ge it missed 2, and was off by 9%, against that guess's 24%."}, "notes": ["Charges from +4 to −4 were calculated, in a supercell of 60 atoms whose images lie 9.6 Å apart. There, at one mean-value k-point, away from Γ, VASP relaxed 42 defect structures with PBEsol, and then, with r²SCAN, the best at each charge that the defect held. A relaxation stops, often at its first step in the second functional, once it is predicted to gain under 4 meV more in the first or 8 meV in the second, and that gain is counted. One that runs out of steps may have up to 50 meV left. The size correction (after Kumagai and Oba) uses a static permittivity of 18 to 75 by axis.", "Where Pd has a partly filled d or f shell, its levels are less sure, since its starting structures and spins come from semilocal functionals, and a hybrid too can misplace such a shell.", "The remaining notes are on the crystal's structure and ground state.", "The gap in r²SCAN is typically 20 to 30% too narrow, by our tests."], "caution": "Some of these results are doubtful; see the notes after them.", "structure": {"origin_choice": 2, "cell": {"a": 3.601, "c": 5.228}, "sites": [["Zr", "2a", 0.75, 0.25, 0.75], ["O", "4d", 0.25, 0.25, 0.0532]], "relaxed_in": "r²SCAN", "starting_structure": "a calculated one from the Materials Project"}, "values": {"host_band_gap_eV": 5.72, "stable_charges": null, "transition_levels": [{"charges": "+4/+3", "above_valence_band_eV": 0.57, "below_conduction_band_eV": 5.14}, {"charges": "+3/0", "above_valence_band_eV": null, "below_conduction_band_eV": null}, {"charges": "0/-2", "above_valence_band_eV": 2.47, "below_conduction_band_eV": 3.25}, {"charges": "-2/-3", "above_valence_band_eV": 3.82, "below_conduction_band_eV": 1.89}, {"charges": "-3/-4", "above_valence_band_eV": 4.33, "below_conduction_band_eV": 1.38}]}, "ground_state": {"method": "r²SCAN", "program": "our DFT code", "energy_above_hull_meV_per_atom": 27, "magnetic_order": "none"}, "notes_on_the_results": {"notes": ["VASP then relaxed the perfect cell and nine of the defect's structures in HSE06, on the same lattice. The perfect cell's atoms hardly moved. The valence-band top is the perfect cell's highest level, moved by r²SCAN's step from its k-point to the true top. The gap of 5.72 eV is HSE06's by our DFT code on r²SCAN's structure, plus the 0.01 eV by which relaxing widened it at the cell's k-point.", "The study in r²SCAN has these doubts. The closed shell at a charge of +2 came out unstable beside a stable open one, from whose structure it wasn't started. So a lower form or spin of it may have been missed, and its energy and levels aren't settled. The hybrid started only from its structures, so a level beside a charge of +2 isn't settled here either.", "With r²SCAN, VASP also relaxed the states that are stable or nearly so in a larger supercell, of 144 atoms whose images lie 12.7 Å apart, and corrected them likewise. That changed their energies by +0.65 eV at +4, +0.37 eV at +3, +0.29 eV at +2, +0.04 eV at +1, −0.01 eV at 0, +0.07 eV at −1, +0.01 eV at −2, +0.13 eV at −3 and +0.23 eV at −4. HSE06 wasn't run in that cell, and its energies at those charges are given the same changes. A still larger cell might move a level by up to as much again, either way.", "As the Fermi level rises through the gap, the defect's charge seems to go from +4 to +3, then 0, then −2, then −3, then −4. (+4/+3) lies 0.57 eV above the valence-band top and 5.14 eV below the conduction-band bottom. (+3/0) isn't settled, and came out 1.28 eV above the valence-band top and 4.44 eV below the conduction-band bottom. It takes more than one electron at once (negative U), and there the charge +2 lies 0.07 eV higher and +1 lies 0.55 eV higher. (0/−2) lies 2.47 eV above the valence-band top and 3.25 eV below the conduction-band bottom. It takes more than one electron at once, but there the charge −1 lies 0.04 eV higher, so near that a negative U isn't shown. (−2/−3) lies 3.82 eV above the valence-band top and 1.89 eV below the conduction-band bottom. (−3/−4) lies 4.33 eV above the valence-band top and 1.38 eV below the conduction-band bottom.", "Counting from the valence-band top, the study from r²SCAN's energies, in HSE06's gap of 5.71 eV on r²SCAN's structure, has (+4/+3) at 1.01 eV; (+3/0) at 1.21 eV; (0/−2) at 2.76 eV; (−2/−3) at 3.90 eV; (−3/−4) at 4.26 eV. Not all of that study's levels are settled.", "At a charge of −2, it has 4 O at 1.95 to 2.03 Å, where Zr had 8 O at 2.07 to 2.40 Å (of which 4 O are now 3.04 to 3.32 Å away), and lies 1.1 Å off the site. At a charge of −3, with one unpaired electron and 75% of the atoms' spin on one Pd, it has 4 O at 2.08 to 2.23 Å, where Zr had 8 O at 2.07 to 2.40 Å (of which 4 O are now 2.97 to 3.29 Å away), and lies 1.0 Å off the site. At a charge of −4, it has 4 O at 2.03 to 2.59 Å, where Zr had 8 O at 2.07 to 2.40 Å (of which 4 O are now 2.98 to 3.47 Å away), and lies 1.1 Å off the site. At a charge of 0, it has 6 O at 1.97 to 2.06 Å, where Zr had 8 O at 2.07 to 2.40 Å (of which 2 O are now 3.03 Å away), and lies 0.4 Å off the site. At a charge of +3, with one unpaired electron and 88% of the atoms' spin on two O, it has 6 O at 1.92 to 2.02 Å, where Zr had 8 O at 2.07 to 2.40 Å (of which 2 O are now 2.63 to 3.05 Å away), and lies 0.6 Å off the site, and 2 O atoms have moved 0.7 to 0.9 Å off their sites, and two O have formed a bond of 1.31 Å.", "At a charge of +2 it can rearrange, but the best such structure that was found misses being stable by 0.07 eV where it comes nearest: it has 6 O at 1.92 to 2.03 Å, where Zr had 8 O at 2.07 to 2.40 Å (of which 2 O are now 2.71 to 3.07 Å away), and lies 0.5 Å off the site, and one O atom has moved 1.2 Å off its site, and two O have formed a bond of 1.46 Å.", "The defect's own relaxation in HSE06 gained 0.09 eV at +4, 0.10 eV at +3, 0.05 eV at +2, 0.04 eV at +1, 0.01 eV at 0, 0.01 eV at −1, 0.01 eV at −2, 0.02 eV at −3 and 0.02 eV at −4.", "The following capture's numbers are only for information, and aren't settled, since one of its two states isn't counted as stable. At a charge of 0 the defect can capture an electron from the conduction-band bottom, which frees 3.20 eV. The atoms then move, by 2.7 amu^½ Å in mass-weighted distance, and give 1.42 eV to phonons, so the emission peaks at 1.78 eV. Of that relaxation, 0.40 eV is the correction for the cell's size, mostly for the ions' polarisation beyond it. The motion and its forces are only those within the cell. By the forces that set off that motion, the phonons' mean energy is 65 meV, and so the Huang–Rhys factor is 22. That makes the band 0.71 eV wide at half its height in the cold, and 0.77 eV at 300 K. The two states' parabolas cross 0.56 eV up, which is the classical barrier to capture without light. Any error in HSE06's gap passes into these energies. This capture is at the level (0/−1), 2.51 eV above the valence-band top and 3.20 eV below the conduction-band bottom. That isn't among the levels above, since the state at a charge of −1 misses being stable by 0.04 eV where it comes nearest. In that state, with one unpaired electron and 69% of the atoms' spin on one Pd, it has 6 O at 1.98 to 2.32 Å, where Zr had 8 O at 2.07 to 2.40 Å (of which 2 O are now 3.00 Å away), and lies 0.4 Å off the site.", "No charge more positive than +4 was calculated, though it may reach one, so a level may be missing. Each charge's spin was chosen at a k-point that splits degenerate levels, and in PBEsol unless another came close there, so a higher one may be the true one. Only the nearest neighbours are listed, so longer bonds may be left out.", "HSE06 often makes so wide a gap too narrow, by a few tenths of an eV or, in the widest, by over 2 eV, so levels may lie further from one edge or both than is given, and one just inside the true gap may be missed.", "This defect has no settled list of stable charges in r²SCAN, HSE06 or DD-RSH-CAM, so the functionals aren't compared on those, or on whether it has donor or acceptor levels. Of the levels that can be compared, (+4/+3) differs most: r²SCAN, HSE06 and DD-RSH-CAM put it 18%, 10% and 20% of the way up their gaps, and differ by 10% of the gap. Levels that aren't settled in r²SCAN, HSE06 or DD-RSH-CAM are left out of this comparison, and the functionals may differ more on those. These results aren't independent: each hybrid starts from r²SCAN's structures and spins and tries no other charge, and r²SCAN takes HSE06's band edges.", "Across a series of dopants on Zr's site in this crystal, r²SCAN, HSE06 and DD-RSH-CAM mostly agree on the trend of the levels that all three give as values. Among 11 dopants, 37 pairs of those levels have the same charges and lie at least 5% of the gap apart in some functional, and all three put 35 of these pairs in the same order. That leaves out any level that one of them doesn't settle, on which they may agree less. On whether a dopant can turn positive, negative, both or neither anywhere in the gap, they agree for 9 of the 9 whose stable charges all three give.", "The remaining notes are on the crystal's structure and ground state.", "The crystal lies 27 meV per atom above another structure of this formula, a measured one (COD 2300296) in space group P2_1/c."]}, "run_times": {"this_property": ["Our DFT code, r²SCAN single point (6 atoms, 150 k-points): 6 s on 4 vCPUs (Intel Xeon).", "Our DFT code, HSE06 single point with band energies (6 atoms, 72 k-points, bands at 4 k-points): 11 s on 16 vCPUs (AMD EPYC).", "Our DFT code, r²SCAN single point with band energies (6 atoms, 256 k-points, bands at 4 k-points): 9 s on 4 vCPUs (Intel Xeon).", "Our DFT code, r²SCAN DFPT Γ-point phonons, permittivity and Born charges with their ground state (6 atoms, 150 k-points, further k-points of its own for the field's response): 19 s on 4 vCPUs (AMD EPYC).", "pydefect, finite-size charge corrections, 64 runs: 2 to 4 s each on 4 vCPUs, summing to 2.3 min.", "Its runs, timed or not, include those on the perfect crystal, and the semilocal search for the defect's structures."]}}